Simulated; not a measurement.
{"formula": "Mg2Cr3O8", "space_group": "P6_3mc", "property": "refractive index and optical absorption", "method": {"name": "r²SCAN+U by independent particles, moved to HSE06's gap, without excitons, local fields, phonons or spin–orbit coupling", "program": "dft", "known_error": "We have no test on magnets, and in our tests on 54 other crystals with direct gaps over 1.2 eV, it missed the refractive index measured below the gap by 3% on average."}, "notes": ["HSE06 can hold up moments and open a false gap in a compound that is really a metal, as many with one d electron or a mixed valence are.", "The onsets share the error of HSE06's gap. In our tests on 44 magnetic insulators of 3d metals, HSE06 missed the measured gap, mostly an edge of absorption, by 0.7 eV on average, and was usually too wide.", "Coordinates of k are in the reciprocal axes of the conventional cell.", "The remaining notes are on the crystal's structure and ground state.", "r²SCAN+U can choose the wrong magnetic order, or give one to a crystal that really has none."], "caution": "Some of these results are doubtful; see the notes after them.", "values": {"refractive_index_at_long_wavelengths": 2.34, "electronic_permittivity": 5.47, "refractive_index_at_589_nm": 2.8, "refractive_index_at_589_nm_by_polarisation": {"across c": 3.01, "along c": 2.31}, "birefringence_at_long_wavelengths": 0.398, "birefringence_at_589_nm": 0.702, "abbe_number": null, "onset_of_direct_absorption_at_1_per_μm_eV": 2.15, "onset_above_band_gap_eV": 0.09, "onset_of_direct_absorption_at_10_per_μm_eV": 2.34, "direct_absorption_at_589_nm_per_μm": 0, "efficiency_of_an_ideal_solar_cell_0.5_μm_thick_by_direct_absorption_percent": 18.5}, "structure": {"cell": {"a": 5.783, "c": 9.323}, "sites": [["Mg", "2b", "1/3", "2/3", 0], ["Mg", "2b", "1/3", "2/3", 0.402], ["Cr", "6c", 0.163, 0.837, 0.6787], ["O", "2a", 0, 0, 0.069], ["O", "2b", "1/3", "2/3", 0.7903], ["O", "6c", 0.1631, 0.8369, 0.273], ["O", "6c", 0.4805, 0.5195, 0.5595]], "relaxed_in": "r²SCAN+U (U = 1 eV on Cr)", "starting_structure": "a calculated one from the Materials Project"}, "ground_state": {"method": "r²SCAN+U", "program": "dft", "energy_above_hull_meV_per_atom": 72, "magnetic_order": "ferromagnetic"}, "notes_on_the_results": {"notes": ["Every transition is moved up by 1.51 eV, which makes the least direct gap 2.15 eV, as in HSE06. The band gap in HSE06 is 2.06 eV, and without phonons nothing is absorbed between the two.", "The transition across r²SCAN+U's least direct gap, at a point near k = (0.37, 0.19, 0), is forbidden or nearly so: its Kane energy 2|p|²/m is under 0.01 eV. No transition at that point up to 3.0 eV higher has a mean Kane energy of 1 eV.", "Up to 9 eV, the mean ε₂, smoothed by 0.1 eV, has peaks of 3.1 at 2.5 eV, 4.6 at 3.5 eV, 5.4 at 6.2 eV and 7.1 at 8.1 eV.", "The mean index doesn't rise from 656 nm to 486, where it is 2.59 and 2.34, so it has no Abbe number.", "Sunlight (AM1.5G) offers 13.2 mA/cm² above the band gap of 2.06 eV, of which a film 500 nm thick on a mirror, with no reflection at its front, absorbs 11.4 by direct transitions. With only the radiative loss of a perfect absorber with that gap, a film's efficiency would be 18.5%. That is as uncertain as the absorption near the edge.", "The shift exceeds the gap that it corrects, so the strength of the absorption near the edge is uncertain. Where that absorption is strong, the index is uncertain too, even at long wavelengths. In a magnet one shift for all transitions is crude, and those within an ion's own shell, which colour many such crystals, are missing.", "The remaining notes are on the crystal's structure and ground state.", "In our tests on oxides of tetravalent or pentavalent Cr, so narrow a gap in r²SCAN with a U was typically a quarter of HSE06's. So it may be several times too narrow, though the only one that we could set against measurement was too wide."]}, "run_times": {"this_property": ["HSE06 single point with band energies (26 atoms, 48 k-points, bands at 6 k-points, spin-polarised): 2.0 min on 16 vCPUs (AMD EPYC).", "r²SCAN+U single point with independent-particle optics (26 atoms, 196 k-points, 211 bands, k·p interpolation between the k-points, spin-polarised): 94 s on 16 vCPUs (AMD EPYC).", "r²SCAN+U single point with independent-particle optics (26 atoms, 196 k-points, 1 k-point for the optics, 62 empty bands, spin-polarised): 53 s on 16 vCPUs (AMD EPYC).", "Together these used 72 vCPU-minutes."]}}